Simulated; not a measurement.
{"formula": "Hf2NiGa3", "space_group": "Cm", "property": "Bader charges", "method": {"name": "r²SCAN, with Bader's analysis of the density", "program": "our DFT code", "known_error": "In our tests on over 100 crystals, our DFT code's and VASP's mean charges of an element differed by 0.01 e in the median, and by about 0.3 e at most, in perchlorates, where our DFT code's match a calculation with all the electrons."}, "notes": ["Sites are numbered by element in the order of the structure's list, and are given only where an element's atoms differ by 0.05 e or more.", "A Bader charge is not an oxidation state: in a salt it's usually smaller, and in an alloy it also counts how the atoms share the space.", "Our own script averages the atoms' charges, and gives any maximum of the density on a bond between two like atoms of a non-metal or metalloid to those atoms.", "Electrons between the atoms, as in an electride, count as an atom's unless the density has a maximum there.", "The values leave out spin–orbit coupling."], "structure": {"cell": {"a": 9.684, "b": 4.111, "c": 6.438, "beta": 130.99}, "sites": [["Hf", "2a", 0, 0, 0], ["Hf", "2a", 0.0833, 0, 0.5807], ["Ni", "2a", 0.3704, 0, 0.559], ["Ga", "2a", 0.3769, 0, 0.1773], ["Ga", "2a", 0.6841, 0, 0.9545], ["Ga", "2a", 0.7158, 0, 0.4196]], "relaxed_in": "r²SCAN", "starting_structure": "a calculated one from the Materials Project"}, "values": {"mean_charges_e": {"Hf": 1.44, "Ni": -0.91, "Ga": -0.66}, "charges_of_unlike_sites_e": {"Ga1": -0.69, "Ga2": -0.71, "Ga3": -0.57}, "mean_basin_volumes_Å3": {"Hf": 15.0, "Ni": 15.4, "Ga": 17.1}}, "ground_state": {"method": "r²SCAN", "program": "our DFT code", "energy_above_hull_meV_per_atom": 27, "magnetic_order": "none"}, "run_times": {"this_property": ["Our DFT code, r²SCAN single point with Bader charges (6 atoms, 1,008 k-points): 92 s on 4 vCPUs (AMD EPYC)."]}}